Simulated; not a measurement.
{"formula": "LiYF4", "space_group": "I4_1/a", "property": "sound speeds, the Debye temperature, and rough estimates of the thermal conductivity", "method": {"name": "Christoffel's equation for sound, starting from the crystal as relaxed in BLYP", "program": "dft", "run_in": "BLYP", "by_quantity": ["Debye temperature, longitudinal speed of sound, transverse speed of sound: BLYP, from the elastic constants"], "in_general": "The elastic constants, from strained cells in the ground state's own method, give the speeds and the Debye temperature. Cahill's model gives the conductivity of a glass, and Slack's formula a rough one for the crystal, with no scattering calculated and the anharmonicity guessed from Poisson's ratio. In our test on 51 measured crystals, with r²SCAN's elastic constants, Slack's was typically off by a factor of 2.6, either way. The ground state's own program gives the stresses. Our own scripts fit the elastic constants to them, and apply the published formulas."}, "values": {"longitudinal_sound_speed_of_a_polycrystal_in_km/s": 5.63, "shear_sound_speed_of_a_polycrystal_in_km/s": 2.96, "Debye_mean_of_the_sound_speeds_in_km/s": 3.29, "highest_sound_speed_in_any_direction_in_km/s": 6.19, "lowest_sound_speed_in_any_direction_in_km/s": 2.27, "acoustic_impedance_of_a_polycrystal_in_MRayl": 21.3, "Debye_temperature_from_the_elastic_constants_in_K": 421, "least_lattice_thermal_conductivity_at_300_K_by_Cahill's_model_in_W/(m_K)": 1.03, "lattice_thermal_conductivity_at_300_K_by_Slack's_formula_in_W/(m_K)": 2.9}, "structure": {"origin_choice": 2, "cell": {"a": 5.26, "c": 10.912}, "sites": [["Li", "4a", 0, 0.25, 0.125], ["Y", "4b", 0, 0.25, 0.625], ["F", "16f", 0.1647, 0.0324, 0.7951]], "relaxed_in": "BLYP", "starting_structure": "a measured one from the Crystallography Open Database"}, "notes_on_the_results": {"notes": ["Sound, from the elastic constants by the DFT code's BLYP: in a polycrystal 5.63 km/s lengthwise and 2.96 in shear, from a bulk modulus of 75.4 GPa, a shear modulus of 33.1 GPa and a density of 3.78 g/cm³. Its acoustic impedance is 21.3 MRayl.", "The three waves' speeds in km/s are 5.53, 3.11 and 2.57 along a; 6.19, 3.11 and 3.11 along c. Over all directions they range from 2.27 to 6.19.", "Debye temperature: 421 K, from a mean speed of 3.29 km/s, which is over the single crystal's directions and weights the slowest waves most.", "Cahill's model gives 1.03 W/(m K) at 300 K for the conductivity that its lattice would have as a glass, which is roughly the least that it could have.", "Slack's formula gives 2.9 W/(m K) at 300 K, for 12 atoms in the primitive cell and a Grüneisen parameter of 1.83, which is only guessed from Poisson's ratio, 0.31. No scattering of phonons was calculated."]}, "run_times": {"this_calculation": ["BLYP relaxation in a fixed cell for the elastic constants, 3 runs (12 atoms, 128 k-points): from 2 s (1 step) to 18 s (5 steps) on 4 vCPUs (AMD EPYC), summing to 37 s.", "BLYP relaxation in a fixed cell for the elastic constants, 2 runs (12 atoms, 128 k-points, 6 steps): 8 s each on 16 vCPUs (AMD EPYC).", "Together these used 6.7 vCPU-minutes."]}}